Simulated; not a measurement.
{"formula": "RbKC2", "space_group": "Pnma", "property": "effective masses", "method": {"name": "r²SCAN without spin–orbit coupling or phonons, as the bare bands' conductivity masses, averaged over each edge's carriers at 300 K", "program": "The DFT code and BoltzTraP2 26.3.1", "known_error": "We have no test on bands as narrow as its holes', whose masses depend strongly on the functional, and whose real carriers often hop as small polarons, while in our tests the electrons' masses of 12 semiconductors were 8% off HSE06's."}, "notes": ["A carrier's mass is the harmonic mean over directions.", "The distance to the next band is the least at one k-point, among the states within 0.1 eV of the edge.", "Coordinates of k are in the reciprocal axes of the conventional cell.", "The remaining notes are on the crystal's structure and ground state.", "The gap in r²SCAN is typically 20 to 30% too narrow, by our tests."], "values": {"electron_mass_mₑ": 1.5, "electron_masses_by_direction_mₑ": {"along b": 0.91, "along a": 1.5, "along c": 3.5}, "electron_density_of_states_mass_mₑ": 3.4, "effective_density_of_conduction_states_at_300_K_per_cm3": 1.6e+20, "conduction_bottom_at": "near k = (0, 0.5, 0.33)", "distance_to_the_next_conduction_band_eV": 0.0, "hole_mass_mₑ": 3.9, "hole_masses_by_direction_mₑ": {"along b": 1.7, "along a": 9.4, "along c": 14}, "hole_density_of_states_mass_mₑ": 7.6, "effective_density_of_valence_states_at_300_K_per_cm3": 5.3e+20, "valence_top_at": "near k = (0, 0.4, 0)", "distance_to_the_next_valence_band_eV": 0.0}, "structure": {"cell": {"a": 7.84, "b": 5.776, "c": 8.954}, "sites": [["Rb", "4c", 0.0257, 0.25, 0.1787], ["K", "4c", 0.1393, 0.25, 0.5902], ["C", "8d", 0.2367, 0.6411, 0.3967]], "relaxed_in": "r²SCAN", "starting_structure": "a calculated one from the Materials Cloud three-dimensional crystals database, as copied in the data set Massive Atomic Diversity"}, "ground_state": {"method": "r²SCAN", "program": "dft", "energy_above_hull_meV_per_atom": 186, "magnetic_order": "none"}, "notes_on_the_results": {"notes": ["Two bands meet at the conduction bottom, to within 5 meV."]}, "run_times": {"this_property": ["r²SCAN single point with band energies, 6 runs (16 atoms, 24 k-points): from 7 s (bands at 36 k-points) to 17 s (bands at 320 k-points) on 16 vCPUs (AMD EPYC), summing to 80 s.", "r²SCAN single point with band energies (16 atoms, 24 k-points, bands at 2 k-points): 8 s on 4 vCPUs (AMD EPYC).", "BoltzTraP2, band interpolation and Boltzmann transport (16 atoms, 8 bands, 684 irreducible k-points): 13 s on 4 vCPUs (AMD EPYC).", "Together these used 23 vCPU-minutes."]}}